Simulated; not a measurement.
{"formula": "C10H13Cl2NO4", "space_group": "P-1", "property": "relaxed structure and formation energy", "method": {"name": "r²SCAN+rVV10", "program": "dft", "known_error": "On molecular and organic crystals with hydrogen in our tests, none with a Hubbard U, it put 14 formation energies 0.1 eV per atom below their measured enthalpies, and made volumes 5% too small, on average. Its competing phases and elements may have used any of our builds. Put on one zero, their energies agreed within 0.13 meV per atom in nine of ten, but about one magnetic run in fifty ended in another state."}, "notes": ["The hull is built from a list of measured and predicted phases of these elements, in the same method. Most of those were relaxed by a learned potential and then loosely by DFT, which in a few left the potential's cell as it was.", "The formation energy leaves out zero-point energy, which matters with so much hydrogen, and in our tests those of compounds rich in N–H bonds lay 0.06 to 0.19 eV per atom below their measured enthalpies.", "The cohesive energy is relative to free atoms, and not to free molecules.", "An organic compound can lie far above the hull and still keep, since its bonds change only over high barriers.", "The groups are judged by their atoms' distances, and leave out bonds to metals.", "A label such as C1 counts that element's sites, in the structure's order.", "The formation energy is relative to graphite, H₂ molecules, O₂ molecules, N₂ molecules and Cl₂ molecules.", "Our list of phases has no other structure of this formula, so none was compared."], "caution": "Some of these results are doubtful; see the notes after them.", "values": {"formation_energy_eV_per_atom": -0.37, "energy_above_hull_meV_per_atom": 259, "cohesive_energy_eV_per_atom": 4.58, "band_gap_eV": 1.45, "gap_is_direct": false, "least_direct_gap_eV": 1.49, "density_g_per_cm3": 1.62, "volume_Å3_per_atom": 9.67, "magnetic_order": "none", "covalent_groups_of_non_metals_per_formula_unit": {"C4H12N": 1, "C6HCl2O4": 1}, "dimensions_of_bonding": 0, "is_polar": false, "nearest_neighbours_Å": {"H–O": 0.99, "H–N": 1.04, "C–H": 1.09, "C–O": 1.22, "C–C": 1.36, "C–Cl": 1.72}, "neighbours": {"C1 and C5": "3 H at 1.09 Å and 1 C at 1.51 Å", "C2 and C6": "2 H at 1.09 Å (108 to 109° apart), 1 N at 1.49 Å and 1 C at 1.51 Å (N–C–C 109 to 110°)", "C3, C4, C9 and C10": "1 O at 1.22 to 1.31 Å and 2 C at 1.36 to 1.55 Å", "C7 and C8": "2 C at 1.36 to 1.44 Å (121 to 123° apart) and 1 Cl at 1.72 to 1.73 Å", "H1 and H5": "1 N at 1.04 Å, facing 1 O at 1.83 to 1.91 Å (N–H···O 157 to 161°)", "H2, H3, H4, H6, H7, H8, H9, H10, H11 and H12": "1 C at 1.09 Å", "H13": "1 O at 0.99 Å, facing 1 O at 1.80 Å (O–H···O 146°)", "O1, O2 and O4": "1 C at 1.22 to 1.25 Å", "O3": "1 H at 0.99 Å and 1 C at 1.31 Å", "N": "2 H at 1.04 Å (108° apart) and 2 C at 1.49 Å (C–N–C 114°)", "Cl1 and Cl2": "1 C at 1.72 to 1.73 Å"}, "lowest_mixture_of_other_formulas": [{"formula": "(H3O)Cl·3H2O", "space_group": "P2_1", "share_of_atoms": 0.467, "formation_energy_eV_per_atom": -1.045, "structure_is_by_analogy": true}, {"formula": "C", "share_of_atoms": 0.333}, {"formula": "NH4Cl", "space_group": "P-43m", "share_of_atoms": 0.2, "formation_energy_eV_per_atom": -0.706, "structure_is_from": "the Materials Project"}], "energy_above_that_mixture_meV_per_atom": 259}, "structure": {"cell": {"a": 8.922, "b": 8.935, "c": 9.341, "alpha": 101.33, "beta": 115.95, "gamma": 109.1}, "sites": [["C", "2i", 0.0434, 0.3324, 0.3171], ["C", "2i", 0.1233, 0.6318, 0.7465], ["C", "2i", 0.2206, 0.893, 0.4438], ["C", "2i", 0.2615, 0.8792, 0.2983], ["C", "2i", 0.2404, 0.3721, 0.0191], ["C", "2i", 0.2764, 0.4919, 0.9306], ["C", "2i", 0.2766, 0.0618, 0.5582], ["C", "2i", 0.346, 0.031, 0.2819], ["C", "2i", 0.3608, 0.2052, 0.5372], ["C", "2i", 0.4001, 0.1957, 0.3952], ["H", "2i", -0.0033, 0.4419, 0.811], ["H", "2i", 0.0301, 0.2401, 0.2105], ["H", "2i", 0.049, 0.277, 0.412], ["H", "2i", 0.1127, 0.5421, 0.6407], ["H", "2i", 0.1506, 0.633, 0.9807], ["H", "2i", 0.1119, 0.2501, 0.9275], ["H", "2i", 0.1748, 0.452, 0.3788], ["H", "2i", 0.2573, 0.7488, 0.8125], ["H", "2i", 0.274, 0.4288, 0.8166], ["H", "2i", 0.2277, 0.432, 0.1241], ["H", "2i", 0.3573, 0.3429, 0.0762], ["H", "2i", 0.4113, 0.609, 1.0193], ["H", "2i", 0.4593, 0.4472, 0.5973], ["O", "2i", 0.1373, 0.7585, 0.4513], ["O", "2i", 0.2111, 0.7295, 0.2031], ["O", "2i", 0.4087, 0.3598, 0.6367], ["O", "2i", 0.4767, 0.3348, 0.3875], ["N", "2i", 0.1278, 0.5485, 0.8708], ["Cl", "2i", 0.2265, 0.0774, 0.7171], ["Cl", "2i", 0.3812, 0.0188, 0.113]], "relaxed_in": "r²SCAN+rVV10", "before_relaxation": {"source": "a measured one from the Crystallography Open Database", "space_group": "P-1", "cell": {"a": 8.979, "b": 9.159, "c": 9.617, "alpha": 103.78, "beta": 108.17, "gamma": 111.27}, "sites": [["C", "2i", 0.0573, 0.3352, 0.3044], ["C", "2i", 0.1026, 0.6389, 0.7358], ["C", "2i", 0.2133, 0.8913, 0.4239], ["C", "2i", 0.2405, 0.8817, 0.2728], ["C", "2i", 0.2643, 0.4265, 0.0006], ["C", "2i", 0.2683, 0.5199, 0.8931], ["C", "2i", 0.2791, 0.0585, 0.5449], ["C", "2i", 0.329, 0.0339, 0.2603], ["C", "2i", 0.3588, 0.1999, 0.5229], ["C", "2i", 0.3914, 0.1952, 0.3784], ["H", "2i", 0.006, 0.461, 0.816], ["H", "2i", 0.065, 0.266, 0.208], ["H", "2i", 0.073, 0.295, 0.389], ["H", "2i", 0.104, 0.561, 0.643], ["H", "2i", 0.128, 0.633, 0.948], ["H", "2i", 0.148, 0.311, 0.959], ["H", "2i", 0.174, 0.441, 0.336], ["H", "2i", 0.209, 0.745, 0.776], ["H", "2i", 0.256, 0.457, 0.789], ["H", "2i", 0.272, 0.487, 0.108], ["H", "2i", 0.362, 0.405, 0.028], ["H", "2i", 0.38, 0.632, 0.948], ["H", "2i", 0.46, 0.431, 0.604], ["O", "2i", 0.1339, 0.7587, 0.4348], ["O", "2i", 0.1767, 0.7343, 0.1704], ["O", "2i", 0.4132, 0.3529, 0.6291], ["O", "2i", 0.4693, 0.3341, 0.3724], ["N", "2i", 0.1187, 0.5613, 0.8561], ["Cl", "2i", 0.2426, 0.0687, 0.7109], ["Cl", "2i", 0.36, 0.028, 0.0912]]}}, "measured": ["Measured at 302 K: a = 8.979 Å, b = 9.159 Å, c = 9.617 Å, α = 103.78°, β = 108.17° and γ = 111.27° (Ishida and Kashino, Acta Crystallographica C, 2000; COD 2010967). The relaxed volume is 9.8% smaller. In the measured cell, the relaxed fractional coordinates put the farthest atom 0.81 Å from its measured place."], "notes_on_the_results": {"notes": ["DFT reaches this structure both by itself and after a learned potential has taken the relaxation's first steps. No distortion of lower symmetry was looked for, except any that an order of spins or orbitals brings, so the crystal may be unstable against one.", "The crystal's relaxation moved far from the starting structure.", "Its volume ends 10% smaller than in the measured structure from which it began. The calculation leaves out thermal and zero-point expansion.", "The strongest bonds, judged by their lengths, form separate C₄H₁₂N and C₆HO₄Cl₂ groups, and the shortest contact between those is H–O at 1.80 Å. That joins two of one kind of part, and not parts of different kinds. Between atoms other than H it is O–O at 2.68 Å.", "No moments survive from a start with parallel spins.", "The band gap is indirect, from the zone-boundary point k = (0, 0.5, −0.5) to the zone-boundary point k = (0, 0, 0.5). The least direct gap lies at the zone-boundary point k = (0, 0, 0.5). Here k is in the reciprocal axes of the conventional cell.", "In our tests on crystals of molecules, so narrow a gap in r²SCAN+rVV10 was typically 25 to 40% narrower than HSE06's, which may itself be too narrow."]}, "run_times": {"relaxation_and_ground_state": ["The learned potential PET-MAD, first guess at the structure, which DFT may not use (60 atoms): 65 s on 4 vCPUs (AMD EPYC).", "r²SCAN+rVV10 single point, 2 runs (60 atoms, spin-polarised): 16 s (18 k-points) and 17 s (3×3×3 k-mesh) on 16 vCPUs (AMD EPYC).", "r²SCAN+rVV10 relaxation, 5 runs (60 atoms): from 10 s (3×3×3 k-mesh, 2 steps) to 73 s (18 k-points, 18 steps) on 16 vCPUs, summing to 2.4 min.", "r²SCAN+rVV10 single point with band energies, 3 runs (60 atoms, 3×3×3 k-mesh): from 7 s (bands at 15 k-points) to 38 s (bands at 107 k-points) on 16 vCPUs (AMD EPYC), summing to 55 s.", "Together these used 66 vCPU-minutes."]}}